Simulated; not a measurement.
{"series": "1.81 guests per nm² at the asymmetric 31° boundary (-5 -3 4)/(-3 2 1) of CuAl2 (θ phase)", "what_changes": "the guest", "about": "These values are gathered from the members' own records, and the series may have further members that aren't given here. A pair of members is compared in the methods that have both. The methods disagree on it if two put it in opposite orders, each by more than any stated margin, and it's otherwise too close to tell if one is within that margin. Signs are counted likewise. A percentage is null where the mean size is within the margin. Agreement between methods doesn't show that they're right.", "quantities": [{"quantity": "the added specific resistance at 300 K, in fΩ m²", "methods_and_checks": ["Plane-wave DFT, of one flat boundary in a small repeat, which r²SCAN relaxed from learned potentials' proposals. Clean, it has about 1.0 fΩ m² in r²SCAN. A resistance is from the Landauer transmission, and leaves out the perfect crystals' ballistic one. We found no usable measurement of what a known amount of an impurity adds to a boundary's resistance. On elemental metals' clean boundaries this method missed its lab check, as in earlier studies, since real polycrystals resisted up to several times as much. These energies haven't been compared with measurements."], "members": [{"member": "C", "r²SCAN": 0.159, "PBEsol": 0.159, "LAK": 0.16}, {"member": "Cu in place of Al", "note": "The added resistance includes any change of the host's own form, which wasn't told apart from the guests' effect. ", "r²SCAN": 0.047, "PBEsol": 0.053, "LAK": 0.046}, {"member": "O", "r²SCAN": 0.127, "PBEsol": 0.126, "LAK": 0.127}], "agreement": {"margin": 0.02, "all methods": {"on_each_member's_sign": {"agree": 3, "disagree": 0}, "on_each_pair's_order": {"agree": 3, "disagree": 0}}, "PBEsol against r²SCAN": {"on_each_member's_sign": {"agree": 3, "disagree": 0}, "on_each_pair's_order": {"agree": 3, "disagree": 0}, "mean_difference": 0.00167, "mean_absolute_difference_as_percent_of_the_mean_size": 2.1, "mean_absolute_difference_in_changes_between_members_as_percent_of_their_mean_size": 6.2}, "LAK against r²SCAN": {"on_each_member's_sign": {"agree": 3, "disagree": 0}, "on_each_pair's_order": {"agree": 3, "disagree": 0}, "mean_difference": 0.0, "mean_absolute_difference_as_percent_of_the_mean_size": 0.6, "mean_absolute_difference_in_changes_between_members_as_percent_of_their_mean_size": 1.8}}}, {"quantity": "the segregation energy from the bulk, in eV for each guest, which favours the boundary if negative", "methods_and_checks": ["Plane-wave DFT, of one flat boundary in a small repeat, which r²SCAN relaxed from learned potentials' proposals. Clean, it has about 1.0 fΩ m² in r²SCAN. A resistance is from the Landauer transmission, and leaves out the perfect crystals' ballistic one. We found no usable measurement of what a known amount of an impurity adds to a boundary's resistance. On elemental metals' clean boundaries this method missed its lab check, as in earlier studies, since real polycrystals resisted up to several times as much. These energies haven't been compared with measurements."], "members": [{"member": "C", "r²SCAN": -0.8, "PBEsol": -0.73, "RPBE": -0.69}, {"member": "Cu in place of Al", "note": "The added resistance includes any change of the host's own form, which wasn't told apart from the guests' effect. ", "r²SCAN": -0.69, "PBEsol": -0.63, "RPBE": -0.6}, {"member": "O", "r²SCAN": -0.26, "PBEsol": -0.22, "RPBE": -0.25}], "agreement": {"margin": 0.1, "all methods": {"on_each_member's_sign": {"agree": 3, "disagree": 0}, "on_each_pair's_order": {"agree": 2, "disagree": 0, "too_close_to_tell": 1}}, "PBEsol against r²SCAN": {"on_each_member's_sign": {"agree": 3, "disagree": 0}, "on_each_pair's_order": {"agree": 2, "disagree": 0, "too_close_to_tell": 1}, "mean_difference": 0.0567, "mean_absolute_difference_as_percent_of_the_mean_size": 9.7, "mean_absolute_difference_in_changes_between_members_as_percent_of_their_mean_size": 5.6}, "RPBE against r²SCAN": {"on_each_member's_sign": {"agree": 3, "disagree": 0}, "on_each_pair's_order": {"agree": 2, "disagree": 0, "too_close_to_tell": 1}, "mean_difference": 0.07, "mean_absolute_difference_as_percent_of_the_mean_size": 12.0, "mean_absolute_difference_in_changes_between_members_as_percent_of_their_mean_size": 18.5}}}]}